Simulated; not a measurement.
{"formula": "Ca3GaP3", "space_group": "Cmce", "property": "relaxed structure and formation energy", "method": {"name": "r²SCAN", "program": "dft", "known_error": "On compounds other than oxides and halides in our tests, it missed measured formation enthalpies by 0.06 eV per atom and volumes by 1.6% on average. Its competing phases and elements may have used any of our builds. Put on one zero, their energies agreed within 0.13 meV per atom in nine of ten, but about one magnetic run in fifty ended in another state."}, "notes": ["A learned potential took the relaxation's first steps, and DFT finished it. No distortion of lower symmetry was looked for, except any that an order of spins or orbitals brings, so the crystal may be unstable against one.", "The hull is built from a list of measured and predicted phases of these elements, in the same method. Most of those were relaxed by a learned potential and then loosely by DFT, which in a few left the potential's cell as it was.", "A label such as Ca1 counts that element's sites, in the structure's order.", "The formation energy is relative to fcc Ca, α-Ga and black P (measured enthalpies usually start from red P or else from white P, which lies higher)."], "values": {"formation_energy_eV_per_atom": -1.18, "energy_above_hull_meV_per_atom": 16, "cohesive_energy_eV_per_atom": 3.93, "band_gap_eV": 0.94, "gap_is_direct": true, "least_direct_gap_eV": 0.94, "density_g_per_cm3": 2.88, "volume_Å3_per_atom": 23.31, "magnetic_order": "none", "dimensions_of_bonding": 3, "is_polar": false, "nearest_neighbours_Å": {"Ga–P": 2.37, "Ca–P": 2.9}, "neighbours": {"Ca1": "6 P at 2.90 to 3.31 Å and 2 Ga at 3.07 Å [CaP₆ octahedron, uneven bonds, angles 69 to 104°]", "Ca2": "6 P at 2.91 to 3.28 Å and 1 Ga at 2.95 Å [CaP₆ octahedron, uneven bonds, angles 74 to 99°]", "Ga": "4 P (2 at 2.37 and 2 at 2.41 Å) and 4 Ca (2 at 2.95 and 2 at 3.07 Å) [GaP₄ tetrahedron, angles 98 to 113°]", "P1": "2 Ga at 2.41 Å (82° apart) and 6 Ca at 2.90 to 3.31 Å", "P2": "1 Ga at 2.37 Å and 6 Ca at 2.91 to 3.26 Å"}, "shortest_distances_of_other_pairs_Å": {"Ga–Ga": 3.17, "Ca–Ca": 3.82}, "lowest_mixture_of_other_formulas": [{"formula": "Ca11GaP9", "space_group": "Iba2", "share_of_atoms": 0.5, "formation_energy_eV_per_atom": -1.306, "structure_is_by_analogy": true}, {"formula": "Ca3Ga2P4", "space_group": "C2/c", "share_of_atoms": 0.429, "formation_energy_eV_per_atom": -1.05, "structure_is_from": "the Materials Project"}, {"formula": "CaGaP", "space_group": "Pnma", "share_of_atoms": 0.071, "formation_energy_eV_per_atom": -0.943, "structure_is_from": "Alexandria"}], "energy_above_that_mixture_meV_per_atom": -10}, "structure": {"cell": {"a": 18.011, "b": 6.143, "c": 11.799}, "sites": [["Ca", "8f", 0, 0.1787, 0.1479], ["Ca", "16g", 0.178, 0.189, 0.8689], ["Ga", "8d", 0.412, 0, 0], ["P", "8f", 0, 0.2123, 0.3931], ["P", "16g", 0.1608, 0.2172, 0.6227]], "relaxed_in": "r²SCAN", "before_relaxation": {"source": "a guess, made by putting other elements into another crystal's structure, and relaxing or resizing it with learned potentials", "space_group": "Cmce", "cell": {"a": 18.011, "b": 6.137, "c": 11.808}, "sites": [["Ca", "8f", 0, 0.1764, 0.1482], ["Ca", "16g", 0.1786, 0.1901, 0.8696], ["Ga", "8d", 0.4126, 0, 0], ["P", "8f", 0, 0.2123, 0.3928], ["P", "16g", 0.1603, 0.2164, 0.623]]}}, "notes_on_the_results": {"notes": ["Through its 6 P, Ca1 shares faces with 2 Ga, edges with 12 Ca, and corners with 6 Ca (Ca–P–Ca 162 to 172°) and 4 Ga. Through its 6 P, Ca2 shares a face with 1 Ga, edges with 12 Ca, and corners with 6 Ca (Ca–P–Ca 156 to 168°) and 4 Ga. Through its 4 P, Ga shares faces with 4 Ca, an edge with 1 Ga, and corners with 12 Ca.", "The crystal lies 16 meV per atom above another structure of this formula, one built by analogy with a form of Ca₃InP₃, in space group Pnma. That structure has a formation energy of −1.196 eV per atom and 22.7 Å³ per atom, and is listed with 28 atoms in its primitive cell. On its own mesh of k-points, that structure's gap is 0.9 eV in r²SCAN (a full calculation, which looks between those k-points, may find it up to 1 eV narrower, or closed).", "The relaxed crystal is itself among the listed phases, one built by analogy with a form of Sr₃GaP₃.", "No moments survive from a start with parallel spins.", "The band gap is direct, at Γ.", "At its size, the gap in r²SCAN is typically 20 to 40% too narrow, by our tests, and can be under half the real one."]}, "run_times": {"relaxation_and_ground_state": ["The learned potential PET-MAD, first guess at the structure, which DFT may not use (28 atoms): 12 s on 4 vCPUs (AMD EPYC).", "r²SCAN single point (28 atoms, 16 k-points, spin-polarised): 32 s on 4 vCPUs (AMD EPYC).", "r²SCAN single point (28 atoms, 72 k-points): 10 s on 16 vCPUs (AMD EPYC).", "r²SCAN relaxation (28 atoms, 45 k-points, 4 steps): 12 s on 16 vCPUs (AMD EPYC).", "r²SCAN single point with band energies, 2 runs (28 atoms, 45 k-points): 12 s (bands at 9 k-points) and 27 s (bands at 62 k-points) on 16 vCPUs (AMD EPYC).", "Together these used 19 vCPU-minutes."]}}